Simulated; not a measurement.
{"formula": "BaCu4O4", "space_group": "P4/nbm", "property": "magnetic ordering temperature, exchange couplings and magnons", "method": {"name": "r²SCAN linear response, with a classical Monte Carlo", "program": "The DFT code and UppASD 6.0.2"}, "notes": ["These values belong to the calculated collinear order, which may well not be the real one, and another order would have others.", "The spins are turned slightly, with all the electrons free to relax, and the energy is mapped on E = −Σ J e·e over pairs of unit vectors, so a positive J favours parallel spins.", "The response leaves out the U with which the crystal was relaxed.", "The Curie–Weiss temperature is much rougher than an ordering temperature, and can have the wrong sign where couplings compete.", "A coupling's neighbours are the number of such pairs that an atom of its first site has, on average.", "An element's sites are numbered as they come in the structure.", "The remaining notes are on the crystal's structure and ground state.", "r²SCAN+U can choose the wrong magnetic order, or give one to a crystal that really has none."], "caution": "Some of these results are doubtful; see the notes after them.", "structure": {"origin_choice": 2, "cell": {"a": 6.321, "c": 6.61}, "sites": [["Ba", "2a", 0.25, 0.25, 0], ["Cu", "4f", 0, 0, 0.5], ["Cu", "4h", 0.75, 0.25, 0.2833], ["O", "8m", 0.0486, 0.9514, 0.2355]], "relaxed_in": "r²SCAN+U (U = 3 eV on Cu)", "starting_structure": "a calculated one from the Materials Project"}, "values": {"curie_temperature_K": 168, "mean_field_temperature_K": 389, "curie_weiss_temperature_K": 374, "model_keeps_the_order": true, "magnon_bandwidth_meV": 776, "spin_wave_stiffness_meV_Å2": 209, "exchange_stiffness_pJ_per_m": 1.3, "mean_spins_with_what_they_induce_μB": {"Cu1": 0.39, "Cu2": 0.61}, "chief_couplings": [{"pair": "Cu1–Cu2", "distance_Å": 2.65, "neighbours": 2, "J_meV": 38.2}, {"pair": "Cu1–Cu2", "distance_Å": 2.65, "neighbours": 2, "J_meV": 11.4}, {"pair": "Cu1–Cu2", "distance_Å": 5.2, "neighbours": 4, "J_meV": -1.5}, {"pair": "Cu1–Cu2", "distance_Å": 5.2, "neighbours": 4, "J_meV": -0.8}, {"pair": "Cu2–Cu2", "distance_Å": 2.87, "neighbours": 1, "J_meV": -8.8}, {"pair": "Cu2–Cu2", "distance_Å": 3.74, "neighbours": 1, "J_meV": 1.9}, {"pair": "Cu2–Cu2", "distance_Å": 4.47, "neighbours": 4, "J_meV": 8.8}, {"pair": "Cu2–Cu2", "distance_Å": 5.31, "neighbours": 2, "J_meV": 1.9}, {"pair": "Cu2–Cu2", "distance_Å": 5.31, "neighbours": 2, "J_meV": 0.1}, {"pair": "Cu1–Cu1", "distance_Å": 3.16, "neighbours": 4, "J_meV": -0.6}]}, "ground_state": {"method": "r²SCAN+U", "program": "dft", "energy_above_hull_meV_per_atom": 107, "magnetic_order": "ferromagnetic", "kind_of_order_is_decided_in_this_method": false}, "notes_on_the_results": {"notes": ["An oxide or a halide without a gap is often a false metal, whose couplings can be far from the real crystal's.", "In this calculation it is a metal. The moment on O (0.15 μB) counts as induced, and not as a spin. Induced moments are by Hirshfeld's partitioning.", "All of one atom's couplings add up to: Cu1 +87.4, Cu2 +112 meV. The model fades them out between 12 and 24 Å, and each sum is of the faded ones, though the chief couplings are given whole.", "In the model this order is stable against every small turn, so no spiral, canting or other order lies lower.", "Moments this small change their size as they turn, which the model leaves out, so the temperatures may be wrong by a factor of two or more.", "The magnons are from linear spin-wave theory without anisotropy. Their stiffness is the geometric mean of three principal values that run from 67 to 370 meV Å². The higher magnons would be broadened by the electrons' spin flips. The model holds these small moments at a fixed size, so its magnons may be far off.", "The response is on a k-mesh of 384 points, with a smearing of 0.1 eV.", "A metal's distant couplings converge slowly. In our test on 142 metals of up to 16 atoms, by the force theorem, a k-mesh 1.5 times as fine, with the couplings faded out by 36 Å, changed the mean-field temperature by a median 1%. It changed those stiffnesses and magnon speeds that we would give as values by a median 3%, and one in ten by over 14%, and it reversed the order's stability against small turns in 9 of the metals.", "The remaining notes are on the crystal's structure and ground state.", "The magnetic order is undecided, since the lowest states are too close to rank with confidence.", "The crystal comes out as a metal with its U, which suits insulators: a U favours moments, and an order of charges or orbitals that would open a gap can be missed."]}, "run_times": {"this_property": ["r²SCAN single point (18 atoms, 54 k-points, spin-polarised, light settings): 35 s on 4 vCPUs (AMD EPYC).", "r²SCAN single point with exchange couplings (18 atoms, 384 k-points, spin-polarised): 18 min on 16 vCPUs (Intel Xeon).", "UppASD, classical Heisenberg Monte Carlo temperature scan with the model's ground state and spin waves (8 spins and 7,088 couplings per cell, supercells of some thousands of spins): 4.1 min on 4 vCPUs (AMD EPYC).", "Together these used 5.0 vCPU-hours."]}}